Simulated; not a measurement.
{"formula": "ZnSe", "space_group": "F-43m", "property": "a dopant's or impurity's charge states, levels and formation energy", "of": {"defect": "B on Zn's site"}, "series": ["Guests on Zn's site in ZnSe (F-43m)", "B on Zn's site in different crystals"], "results": {"r²SCAN": {"method": {"name": "r²SCAN supercell at one k-point, searched from several starting structures in PBEsol, corrected for its size, and set against HSE06's band edges, with the energies of the states that are stable or nearly so from a larger supercell of 128 atoms", "program": "VASP 6.6.1 for the supercells and the alignment of the band edges, and our DFT code for the host's permittivities, gap in HSE06 and competing phases, with our own scripts for the search, the relaxations and the size correction", "known_error": "As it's run here, 16 levels of single donors were 0.12 eV from measured ones on average, or 39% of their mean depth. It gave no value for 4 more, which may be the harder ones. The tests of the method as it's run here weren't blind: the calculation, and our rules for which values count, were refined after results on those cases had been seen, though nothing was fitted to them. With earlier builds and no larger supercell, a blind test missed our pass mark on 20 donors, whose depths were 0.15 eV from measured ones on average (75% of the mean depth). Formation energies were checked only for 8 interstitial 3d metals in Si, and were 0.43 eV (16%) from measured ones on average, and mostly too low.", "formation_energies": "They are VASP's, all raised by 0.01 eV, which is our DFT code's difference from it on single points at a charge of +1, each with its own elements. That is because VASP's PAW files here are lighter."}, "values": {"host_band_gap_in_HSE06_eV": 2.42, "stable_charges": [1, 0], "transition_levels": [{"charges": "+1/0", "rests_on": "a hydrogen-like model with r²SCAN's band mass", "above_valence_band_eV": 2.4, "below_conduction_band_eV": 0.02, "kind": "shallow donor"}], "formation_energy_with_fermi_level_at_valence_band_top_eV": {"+1": 0.18, "0": 2.58, "-1": 5.06}, "formation_energy_with_fermi_level_in_mid_gap_eV": 1.39, "growth_for_these_energies": {"favours_the_defect": "most", "chemical_potentials_from_elements_at_0_K_eV": {"B": -0.17, "Zn": -1.4}, "in_equilibrium_with": ["solid BSe from our own calculations"]}}, "bader_charges": {"method": "Bader's partition of r²SCAN's density in our DFT code, on VASP's structures and spins, in units of e. They are usually much smaller than formal charges.", "by_the_cell's_charge": {"+1": {"guest": 0.77, "atom_that_it_replaces": 0.84, "nearest_neighbours": [{"element": "Se", "count": 4, "mean_charge": -0.72, "in_the_perfect_crystal": -0.84}]}}}, "second_code": {"method": "Our DFT code repeated the stable states in r²SCAN as single points on VASP's structures and spins, with its own PAW files and its own energies of the elements. It then searched each for a lower electronic state, with the spin free and the atoms held. The structures, the band edges, any change in a larger supercell and any hydrogen-like estimate are taken from the first calculation, so those aren't checked.", "formation_energy_from_the_elements_in_mid_gap": {"VASP_eV": 2.61, "dft_eV": 2.62, "difference_as_percent": 0.3}, "search_by_charge": {"+1": "It found no state more than 0.05 eV lower."}}}, "HSE06": {"method": {"name": "HSE06 supercell at one k-point, with the atoms relaxed from where r²SCAN left them after a search in PBEsol, and corrected for its size, with r²SCAN's changes of energy in a larger supercell of 128 atoms", "program": "Our DFT code, after the semilocal runs in VASP 6.6.1, with our own scripts for the search, the relaxations and the size correction", "known_error": "As it's run here, 19 levels of single donors were 0.10 eV from measured ones on average, or 32% of their mean depth. It gave no value for 1 more, which may be the harder ones. The tests of the method as it's run here weren't blind: the calculation, and our rules for which values count, were refined after results on those cases had been seen, though nothing was fitted to them. With an earlier build of VASP, no larger supercell and the atoms held, a blind test missed our pass mark on 20 donors, whose depths were 0.13 eV from measured ones on average (59% of the mean depth)."}, "values": {"host_band_gap_eV": 2.42, "stable_charges": [1, 0], "transition_levels": [{"charges": "+1/0", "rests_on": "a hydrogen-like model with r²SCAN's band mass", "above_valence_band_eV": 2.4, "below_conduction_band_eV": 0.02, "kind": "shallow donor"}]}}, "DD-RSH-CAM": {"method": {"name": "DD-RSH-CAM supercell at one k-point, with the atoms relaxed from where r²SCAN left them after a search in PBEsol, and corrected for its size, with r²SCAN's changes of energy in a larger supercell of 128 atoms", "program": "Our DFT code, after the semilocal runs in VASP 6.6.1, with our own scripts for the search, the relaxations and the size correction", "known_error": "As it's run here, 20 levels of single donors were 0.15 eV from measured ones on average, or 50% of their mean depth, and mostly too deep. The tests of the method as it's run here weren't blind: the calculation, and our rules for which values count, were refined after results on those cases had been seen, though nothing was fitted to them. With an earlier build of VASP, no larger supercell and the atoms held, a blind test missed our pass mark on 17 donors, whose depths were 0.19 eV from measured ones on average (79% of the mean depth)."}, "values": {"host_band_gap_eV": 3.08, "stable_charges": [1, -1], "further_charges_may_be_stable": true, "transition_levels": [{"charges": "+1/-1", "above_valence_band_eV": 2.98, "below_conduction_band_eV": 0.1}]}}}, "agreement": "The functionals r²SCAN, HSE06 and DD-RSH-CAM agree that this defect can turn positive (a donor level), but not on whether it can also turn negative (an acceptor level): in r²SCAN and HSE06 it is stable at a charge of +1 and 0; in DD-RSH-CAM at +1 and −1. A level counts here however deep it is, and needn't dope the crystal. Further charges may be stable in DD-RSH-CAM. The one level that can be compared is (+1/0): r²SCAN and HSE06 make it shallow by the same hydrogen-like model, and differ by under 1% of the gap. These results aren't independent: the hybrids start from r²SCAN's structures and spins, or from each other's, and try no other charge, and r²SCAN takes HSE06's band edges.", "formation_energy_from_the_elements_in_mid_gap": {"about": "The guest comes from its element at 0 K, and any atom that it replaces returns to its own, so no compound limits their chemical potentials. The Fermi level is in the middle of HSE06's gap, and each method has its own lowest charge there. The elements have r²SCAN's structures and magnetic orders in each method, but for weak moments and moves worth under 0.05 eV, and any change that r²SCAN found in a larger supercell is added in each. Unless it's noted otherwise, the r²SCAN and rev-vdW-DF2 values are VASP's, shifted by our DFT code's difference from it on single points in r²SCAN. The HSE06 value comes from the same code and supercells as its levels, with no dispersion forces. The rev-vdW-DF2 value comes from single points in VASP on r²SCAN's structures and spins, at each charge within 0.5 eV of the lowest in r²SCAN. HSE06's and rev-vdW-DF2's formation energies haven't been checked against measurements.", "r²SCAN": {"program": "VASP, shifted towards our DFT code", "charge": 1, "energy_eV": 2.62}, "HSE06": {"program": "our DFT code", "charge": 1, "energy_eV": 2.52, "by_charge_with_fermi_level_at_valence_band_top_eV": {"+1": 1.31}}, "rev-vdW-DF2": {"program": "VASP, shifted towards our DFT code", "charge": 1, "energy_eV": 2.19}, "agreement": {"on_the_sign": "they agree", "spread_eV": 0.43, "spread_as_percent_of_the_mean_size": 18}}, "explaining_quantities": {"about": "These are for the first supercell, and the charges that came out stable, except those whose energy is only an estimate. Each functional relaxes from the last one's structure, and stops once it's predicted to gain under 8 meV more (16 in r²SCAN, after its first step), so distances may be a few hundredths of an Å off its own minimum, or still the last one's. One k-point can split bonds that should be equal, by as much as 6% for a soft centre in a narrow gap, and so a splitting of that size doesn't show a real distortion. A guest's move off its site may be false too. Orbitals are Kohn–Sham ones at the supercell's one k-point, which misses the band edges, and count from that functional's own valence-band top with no correction for the cell's charge, so they aren't transition levels. The nearest atoms needn't all be bonded.", "host_band_edges_on_r²SCAN's_structure_with_the_mean_potentials_aligned": {"r²SCAN": {"valence_band_top_eV": 0.0, "conduction_band_bottom_eV": 1.87}, "HSE06": {"valence_band_top_eV": -0.34, "conduction_band_bottom_eV": 2.08}}, "host_static_permittivity_in_r²SCAN_principal_values": [9.5, 9.5, 9.5], "r²SCAN": {"moments_and_shares": "within VASP's atomic spheres", "nearest_atoms_of_the_replaced_atom_Å": {"Se": [2.45, 2.45, 2.46, 2.46]}, "by_charge": {"+1": {"no_atom_moved_in_this_functional": true, "nearest_atoms_Å": {"Se": [2.15, 2.15, 2.15, 2.15]}, "guest_off_its_site_Å": 0.02, "largest_move_of_a_host_atom_Å": 0.31, "the_cell's_moment_μB": 0, "highest_filled_orbital": {"eV": -0.15, "percent_on_the_guest": 0}, "lowest_empty_orbital": {"eV": 2.45, "percent_on_the_guest": 17}}}}, "HSE06": {"moments_and_shares": "Hirshfeld's and Voronoi's, in our DFT code", "nearest_atoms_of_the_replaced_atom_Å": {"Se": [2.45, 2.45, 2.46, 2.46]}, "by_charge": {"+1": {"nearest_atoms_Å": {"Se": [2.13, 2.13, 2.13, 2.13]}, "guest_off_its_site_Å": 0.02, "largest_move_of_a_host_atom_Å": 0.33, "the_cell's_moment_μB": 0, "highest_filled_orbital": {"eV": -0.18, "percent_on_the_guest": 0}, "lowest_empty_orbital": {"eV": 3.09, "percent_on_the_guest": 12}}}}, "DD-RSH-CAM": {"moments_and_shares": "Hirshfeld's and Voronoi's, in our DFT code", "nearest_atoms_of_the_replaced_atom_Å": {"Se": [2.45, 2.45, 2.46, 2.46]}, "by_charge": {"+1": {"nearest_atoms_Å": {"Se": [2.12, 2.12, 2.12, 2.12]}, "guest_off_its_site_Å": 0.02, "largest_move_of_a_host_atom_Å": 0.34, "the_cell's_moment_μB": 0, "highest_filled_orbital": {"eV": -0.18, "percent_on_the_guest": 0}, "lowest_empty_orbital": {"eV": 3.62, "percent_on_the_guest": 13}}, "-1": {"nearest_atoms_Å": {"Se": [2.03, 2.17, 2.18], "Zn": [2.08]}, "guest_off_its_site_Å": 1.23, "largest_move_of_a_host_atom_Å": 1.04, "the_cell's_moment_μB": 0, "highest_filled_orbital": {"eV": 1.03, "percent_on_the_guest": 22}, "lowest_empty_orbital": {"eV": 4.03, "percent_on_the_guest": 9}}}}}, "structure": {"host": {"relaxed_in": "r²SCAN", "relaxed_by": "our DFT code", "cell": {"a": 5.667}, "sites": [["Zn", "4a", 0, 0, 0], ["Se", "4c", 0.25, 0.25, 0.25]], "starting_structure": "a measured one from the Crystallography Open Database"}, "defect_in_r²SCAN": {"supercell_vectors_Å": [[-8.5, 0.0, 8.5], [0.0, 8.5, 8.5], [-8.5, 8.5, 0.0]], "the_16_nearest_atoms_from_the_guest_by_charge_Å": {"+1": [["Se", 1.23, 1.25, 1.24], ["Se", 1.24, -1.24, -1.25], ["Se", -1.24, 1.25, -1.23], ["Se", -1.25, -1.23, 1.24], ["Zn", 2.8, -2.79, 0.04], ["Zn", 2.8, -0.01, 2.8], ["Zn", -0.04, -2.79, -2.81], ["Zn", -2.81, -2.79, -0.04], ["Zn", 0.03, -2.8, 2.81], ["Zn", -2.81, 0.06, 2.81], ["Zn", 2.81, 0.07, -2.82], ["Zn", -2.82, -0.01, -2.81], ["Zn", 0.03, 2.82, -2.81], ["Zn", 2.81, 2.83, -0.05], ["Zn", -0.05, 2.83, 2.81], ["Zn", -2.82, 2.83, 0.04]]}}}, "notes": {"on all the methods": ["Charges from +1 to −3 were calculated, in a supercell of 54 atoms whose images lie 12.0 Å apart. There, at one mean-value k-point, away from Γ, VASP relaxed 54 defect structures with PBEsol, and then, with r²SCAN, the best at each charge that the defect held. A relaxation stops, often at its first step in the second functional, once it is predicted to gain under 4 meV more in the first or 8 meV in the second (16 after its first step), and that gain is counted. One that runs out of steps may have up to 50 meV left. The size correction (after Kumagai and Oba) uses a static permittivity of 9.5. Of the structures in PBEsol, 28 began from random distortions, at charges of +1, 0 and −1. Where PBEsol left other forms near the best there, the lowest few were relaxed in r²SCAN too. Last, five in PBEsol began from the best structure of a nearby charge. That stage found no clearly lower state that is counted.", "Only the nearest neighbours are listed, so longer bonds may be left out.", "Every value leaves out spin–orbit coupling, which in r²SCAN narrows the host's gap by 0.12 eV (7%).", "The host was relaxed with its symmetry kept. On a coarser k-mesh that both codes took, VASP's gap with the supercell's PAW files differs from our DFT code's in HSE06 by −0.020 eV (−0.8%), and in DD-RSH-CAM by −0.033 eV (−1.1%).", "DD-RSH-CAM's share of exact exchange comes from the electronic permittivity in r²SCAN, and wasn't made self-consistent. Fitted to the screening in the random-phase approximation on r²SCAN's bands, its inverse range is 1.23 Å⁻¹.", "The search can still miss a lower structure. In 91 settled defects of a random sample, twelve further random starting structures at each charge that they held lowered the least energy at some Fermi level by over 0.1 eV in 11, in r²SCAN's first supercell. The median of those falls was 0.4 eV (17% of the gap), and the largest 1.9 eV. Counting unstable charges too, 27 of 424 states fell by over 0.1 eV. This record's values include no such further random structures.", "To scale any error here, 0.1 eV is 4.1% of this crystal's gap in HSE06. The tests and other runs of ours that the methods' notes cite mostly used earlier builds of the programs."], "on r²SCAN": ["Aligned by the mean electrostatic potential, HSE06's valence-band top lies 0.34 eV below r²SCAN's, and its conduction-band bottom 0.21 eV above r²SCAN's, whose gap is 1.87 eV with the supercell's settings. Unless it is said below, a deep level stays put while those edges move, so its depth changes by that edge's shift.", "With r²SCAN, VASP also relaxed the states that are stable or nearly so in a larger supercell, of 128 atoms whose images lie 16.0 Å apart, and corrected them likewise. That changed their energies by −0.13 eV at +1 and +0.10 eV at −1. One more state was run in that cell, but at a charge of 0 in a form that isn't r²SCAN's stable one, a carrier that was held in the first cell didn't stay localised there by our test, which can be too strict, so its energy is less sure. The results include those changes, while the structures are the first cell's. Any other charge takes the change of the nearest one that was repeated. Counting from the valence-band top, the first cell alone gave (+1/−1) at 2.33 eV. A still larger cell might move the formation energy by up to as much again, either way.", "The level (+1/0) is shallow: no deeper state of its electron was found by a search that began in PBEsol, and a hydrogen-like model with a calculated band mass of 0.14 free-electron masses binds it by roughly 0.021 eV. No negative state was found to be stable in the gap (though the crossing (+1/−1) lies only 0.02 eV inside the conduction band).", "At a charge of +1, it has 4 Se at 2.15 Å, where Zn had 4 Se at 2.45 Å.", "At a charge of −1 it or the atoms near it can rearrange, but the best such structure that was found misses being stable by 0.06 eV where it comes nearest: it has 1 Zn at 2.05 Å and 3 Se at 2.05 to 2.21 Å, where Zn had 4 Se at 2.45 Å (of which 1 Se is now 3.81 Å away), and lies 1.2 Å off the site, and one Zn atom has moved 1.1 Å towards the defect's site.", "With the Fermi level at the valence-band top, the formation energy is 8.80 eV at a charge of −2 and 11.83 eV at −3. By these runs those charges are never stable, and in a larger cell the defect may not keep them.", "HSE06 often makes so wide a gap too narrow, by a few tenths of an eV or, in the widest, by over 2 eV, so levels may lie further from one edge or both than is given, and one just inside the true gap may be missed. The edges' error also passes into the formation energies of charged states, and of those with a shallow or localised carrier.", "The chemical potentials rest on energies at 0 K in r²SCAN, by our DFT code, of the elements, the host and any competing phases, each relaxed within its symmetry and searched for lower magnetic states in small cells. Those phases were picked from lists of known and predicted crystals by earlier calculations and learned potentials' estimates, so one may have been missed. Unmeasured cells that seem to be only the host with a little of the guest weren't counted.", "The formation energy depends only on the difference between the two chemical potentials, and other pairs may give the same.", "The potentials depend on a compound of which our lists have no measured structure. If it isn't really so stable, the defect would usually cost less."], "on HSE06": ["Our DFT code then relaxed the perfect cell and five of the defect's structures in HSE06, on the same lattice. The perfect cell's atoms hardly moved. The valence-band top is the perfect cell's highest level, moved by HSE06's step from its k-point to the true top, and the gap of 2.4 eV is HSE06's by our DFT code.", "At each structure's end our DFT code searched for a lower electronic state, with the net spin free. The atoms were held in that search, so it can miss a state that is lower only once they have moved. For the states that count it found none more than 0.03 eV lower.", "With r²SCAN, VASP also relaxed the states that are stable or nearly so in a larger supercell, of 128 atoms whose images lie 16.0 Å apart, and corrected them likewise. That changed their energies by −0.13 eV at +1 and +0.10 eV at −1. One more state was run in that cell, but at a charge of 0 in a form that isn't r²SCAN's stable one, a carrier that was held in the first cell didn't stay localised there by our test, which can be too strict, so its energy is less sure. HSE06 wasn't run in that cell, and its energies at those charges are given the same changes. Any other charge takes the change of the nearest one that was repeated.", "As the Fermi level rises through the gap, the defect's charge goes from +1 to 0. (+1/0) is shallow: no deeper state of its electron was found, and a hydrogen-like model with a calculated band mass of 0.14 free-electron masses binds it by roughly 0.021 eV. No negative state was found to be stable in the gap (though the crossing (+1/−1) lies only 0.15 eV inside the conduction band).", "Counting from the valence-band top, the study from r²SCAN's energies, in the same gap, has (+1/0) shallow, about 0.021 eV from the conduction-band bottom by a hydrogen-like model.", "At a charge of +1, it has 4 Se at 2.13 Å, where Zn had 4 Se at 2.45 Å.", "At a charge of −1 it can rearrange, but the best such structure that was found misses being stable by 0.31 eV where it comes nearest: it has 3 Se at 2.04 to 2.19 Å and 1 Zn at 2.06 Å, where Zn had 4 Se at 2.45 Å (of which 1 Se is now 3.75 Å away), and lies 1.2 Å off the site, and one Zn atom has moved 1.1 Å towards the defect's site.", "The defect's own relaxation in HSE06 gained 0.01 eV at +1, 0.00 eV at 0, 0.01 eV at −1, 0.03 eV at −2 and 0.02 eV at −3.", "A shallow level's depth isn't the hybrid's own, since the model takes the mass and permittivity that the study in r²SCAN used. HSE06 often makes so wide a gap too narrow, by a few tenths of an eV or, in the widest, by over 2 eV, so levels may lie further from one edge or both than is given, and one just inside the true gap may be missed."], "on DD-RSH-CAM": ["Our DFT code then relaxed the perfect cell and five of the defect's structures in DD-RSH-CAM, on the same lattice. The perfect cell's atoms hardly moved. The valence-band top is the perfect cell's highest level, moved by DD-RSH-CAM's step from its k-point to the true top, and the gap of 3.1 eV is DD-RSH-CAM's by our DFT code. DD-RSH-CAM's share of exact exchange falls from 100% at short range to 16% at long range, which is the inverse of the crystal's electronic permittivity, and is half way between at 0.4 Å.", "At each structure's end our DFT code searched for a lower electronic state, with the net spin free. The atoms were held in that search, so it can miss a state that is lower only once they have moved. For the states that count it found none more than 0.03 eV lower.", "With r²SCAN, VASP also relaxed the states that are stable or nearly so in a larger supercell, of 128 atoms whose images lie 16.0 Å apart, and corrected them likewise. That changed their energies by −0.13 eV at +1 and +0.10 eV at −1. One more state was run in that cell, but at a charge of 0 in a form that isn't r²SCAN's stable one, a carrier that was held in the first cell didn't stay localised there by our test, which can be too strict, so its energy is less sure. DD-RSH-CAM wasn't run in that cell, and its energies at those charges are given the same changes. Any other charge takes the change of the nearest one that was repeated.", "As the Fermi level rises through the gap, the defect's charge goes from +1 to −1. (+1/−1) lies 2.98 eV above the valence-band top and 0.10 eV below the conduction-band bottom. It takes more than one electron at once, but there the charge 0 lies 0.08 eV higher by a hydrogen-like estimate, so near that a negative U isn't shown.", "Counting from the valence-band top, the study from r²SCAN's energies, in HSE06's gap of 2.4 eV, has (+1/0) shallow, about 0.021 eV from the conduction-band bottom by a hydrogen-like model.", "At a charge of +1, it has 4 Se at 2.12 Å, where Zn had 4 Se at 2.45 Å. At a charge of −1, it has 3 Se at 2.03 to 2.18 Å and 1 Zn at 2.08 Å, where Zn had 4 Se at 2.45 Å (of which 1 Se is now 3.75 Å away), and lies 1.2 Å off the site, and one Zn atom has moved 1.0 Å towards the defect's site.", "The defect's own relaxation in DD-RSH-CAM gained 0.03 eV at +1, 0.01 eV at 0, 0.06 eV at −1, 0.13 eV at −2 and 0.10 eV at −3.", "A charge of 0 came out stable in r²SCAN, and here its energy is only an estimate, so the level that skips it may be false.", "The level (+1/−1) lies so near the conduction-band bottom that the charge −1 may not be stable."]}, "run_times": ["HSE06 single point, with a search for lower states, in our DFT code (54 atoms): 160 s on 8 vCPUs (AMD EPYC).", "HSE06 relaxation, with a search for lower states, in our DFT code, 6 runs (54 atoms): 73 to 853 s each on 8 vCPUs (AMD EPYC, Intel Xeon).", "HSE06 band edges of the host in our DFT code (2 atoms): 4 s on 16 vCPUs (AMD EPYC).", "DD-RSH-CAM single point, with a search for lower states, in our DFT code (54 atoms): 215 s on 8 vCPUs (AMD EPYC).", "DD-RSH-CAM relaxation, with a search for lower states, in our DFT code, 6 runs (54 atoms): 180 to 4,084 s each on 8 vCPUs (AMD EPYC, Intel Xeon).", "DD-RSH-CAM band edges of the host in our DFT code (2 atoms): 8 s on 16 vCPUs (AMD EPYC).", "HSE06 single point of a reference in our DFT code, 2 runs (2 to 12 atoms): 15 to 18 s each on 8 vCPUs (AMD EPYC).", "r²SCAN single point, with a search for lower states, in our DFT code, 2 runs (54 atoms): 38 to 147 s each on 8 vCPUs (AMD EPYC, Intel Xeon).", "r²SCAN single point of a reference in our DFT code, 2 runs (2 to 12 atoms): 4 s each on 8 vCPUs (AMD EPYC)."]}